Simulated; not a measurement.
{"formula": "MnNi2Au", "space_group": "I4/mmm", "property": "magnetic ground state among collinear orders", "method": {"name": "r²SCAN", "program": "dft", "known_error": "On metals of V to Ni other than oxides and halides in our tests, it told rightly whether a magnet has a net moment or is an antiferromagnet in 82 of 96, made strong magnets' net moments 14% too large on average, and gave moments to 13 of 22 that have no magnetic order. Its competing phases and elements may have used any of our builds. Put on one zero, their energies agreed within 0.13 meV per atom in nine of ten, but about one magnetic run in fifty ended in another state."}, "notes": ["The moments are spins alone, and a site's is that within a sphere whose radius is about 0.4 of its atom's shortest bond.", "The values with spin–orbit coupling rest on a further run, with no atom moved and the spins started along c. All the others leave it out.", "Moments that are too large can reverse the polarisation's sign, as they do in iron.", "In our tests r²SCAN made most magnetic metals' net moments too large, a few by over half. A weak moment can be several times too large, and even a large one may not be real."], "caution": "Some of these results are doubtful; see the notes after them.", "values": {"magnetic_order": "ferromagnetic", "kind_of_order_is_decided_in_this_method": true, "net_moment_μB_per_formula_unit": 4.82, "magnetisation_T": 1.08, "site_moments_μB": {"Mn": 3.81, "Ni": 0.52, "Au": 0.06}, "spin_polarisation_at_fermi_level_percent": -37, "with_spin_orbit": {"sizes_of_spin_moments_μB": {"Mn": 3.8, "Ni": 0.53}, "net_spin_moment_μB_per_formula_unit": 4.83}, "without_it_on_the_same_k_points": {"sizes_of_spin_moments_μB": {"Mn": 3.81, "Ni": 0.53}, "net_spin_moment_μB_per_formula_unit": 4.83}, "list_of_orders": [{"order": "parallel spins", "energy_meV_per_magnetic_atom": 0}, {"order": "spins opposed in none of the Mn–Mn pairs at 3.80 Å, half at 4.51 Å and all at 7.25 Å", "energy_meV_per_magnetic_atom": 3.7}, {"order": "spins opposed in none of the Mn–Mn pairs at 3.80 Å, all at 4.51 Å and none at 7.25 Å", "energy_meV_per_magnetic_atom": 22}, {"order": "spins opposed in half of the Mn–Mn pairs at 3.80 Å, half at 4.51 Å and all at 7.25 Å", "energy_meV_per_magnetic_atom": 25}, {"order": "spins opposed in all of the Mn–Mn pairs at 3.80 Å, half at 4.51 Å and none at 7.25 Å", "energy_meV_per_magnetic_atom": 46}]}, "structure": {"cell": {"a": 3.794, "c": 7.25}, "sites": [["Mn", "2a", 0, 0, 0], ["Ni", "4d", 0, 0.5, 0.25], ["Au", "2b", 0, 0, 0.5]], "relaxed_in": "r²SCAN", "starting_structure": "a calculated one from the Alexandria database"}, "ground_state": {"method": "r²SCAN", "program": "dft", "energy_above_hull_meV_per_atom": 102}, "notes_on_the_results": {"notes": ["By their coarse meshes of k-points, the list's energies can be several meV off.", "The polarisation is averaged over about 0.1 eV, and is negative since it favours the minority spin.", "This is the lowest state found from eight collinear starts. The list's distances and energies, per Mn or Ni atom, are from rougher runs with fewer k-points, on the structure relaxed from parallel spins. With the two compared states relaxed and with the full k-points, the best other state lies 4.2 meV per Mn or Ni atom higher. The best other state turns over less often than the simplest orders do, as with two layers up and two down, or unevenly, as with one spin in four. Against parallel spins, the lowest of the simplest lies at +21 meV per Mn or Ni atom with the full k-points. The list leaves out further states, from +33 up."]}}